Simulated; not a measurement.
{"formula": "ScZrAs2", "space_group": "R-3m", "property": "electric field gradients and quadrupole couplings", "method": {"name": "r²SCAN", "program": "dft", "known_error": "In our tests on 74 crystals, 83 quadrupole couplings of various elements lay typically 10% from the measured ones, and within 25% four times in five, though small ones can be far off."}, "notes": ["The gradients are for atoms at rest. Vzz is the tensor's principal value of largest size. A coupling is the size of eQVzz/h, for the isotope's tabulated quadrupole moment Q (Stone, IAEA, INDC(NDS)-0833, 2021)."], "caution": "Some of these results are doubtful; see the notes after them.", "structure": {"cell": {"a": 3.851, "c": 19.003}, "sites": [["Sc", "3a", 0, 0, 0], ["Zr", "3b", 0, 0, 0.5], ["As", "6c", 0, 0, 0.2507]], "relaxed_in": "r²SCAN", "starting_structure": "a calculated one from the Alexandria database"}, "values": {"sites": {"Sc": {"Vzz_1e21_V_per_m2": 0.35, "asymmetry": 0.0, "isotope": "45Sc", "quadrupole_coupling_size_MHz": 1.87, "highest_NQR_line_MHz": 0.402}, "Zr": {"Vzz_1e21_V_per_m2": -1.14, "asymmetry": 0.0, "isotope": "91Zr", "quadrupole_coupling_size_MHz": 4.84, "highest_NQR_line_MHz": 1.45}, "As": {"Vzz_1e21_V_per_m2": -0.25, "asymmetry": 0.0, "Vzz_axis": "along c", "isotope": "75As", "quadrupole_coupling_size_MHz": 1.9, "highest_NQR_line_MHz": 0.95}}}, "ground_state": {"method": "r²SCAN", "program": "dft", "energy_above_hull_meV_per_atom": 14, "magnetic_order": "none"}, "notes_on_the_results": {"notes": ["By Löwdin's projections, As's p orbital along the axis of Vzz holds 1.35 electrons, and the two across it 1.35 each on average. These counts move charge from anions to cations, so they compare only between sites with like neighbours, and to about 0.03 electron. In our tests an imbalance of under 0.2 electron followed the gradient poorly.", "At Sc and Zr, a coarser mesh of k-points may change the gradient by up to a quarter, or by 0.04 × 10²¹ V/m² where it is small."]}, "run_times": {"this_property": ["r²SCAN single point with electric field gradients (4 atoms, 13,500 k-points): 16 s on 16 vCPUs (AMD EPYC).", "r²SCAN single point with electric field gradients (4 atoms, 5,324 k-points): 27 s on 4 vCPUs (AMD EPYC).", "r²SCAN single point (4 atoms, 2,916 k-points): 25 s on 4 vCPUs (AMD EPYC).", "Together these used 7.7 vCPU-minutes."]}}